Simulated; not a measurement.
{"formula": "In2O(PO4)", "space_group": "P-1", "property": "point defect", "of": {"defect": "interstitial H"}, "method": {"name": "r²SCAN supercell at one k-point, searched from several starting structures in PBEsol, corrected for its size, and set against HSE06's band edges", "program": "VASP 6.6.1, with our DFT code for the band edges and the permittivity, and pydefect 0.10.1 for the correction", "known_error": "This sort of defect wasn't checked systematically, but donors' levels deeper than 0.1 eV were 0.4 eV from measured ones on average, and anion vacancies' 0.6 eV; formation energies were 0.5 eV off for Schottky and Frenkel pairs, nearly all in halides, and a like calculation of neutral oxygen vacancies was 0.8 eV off."}, "notes": ["Charges from +1 to −1 were calculated, in a supercell of 80 atoms whose images lie 10.5 Å apart. There, at one mean-value k-point, away from Γ, VASP relaxed 15 defect structures with PBEsol, and then, with r²SCAN, the best at each charge that the defect held. A relaxation stops, often at its first step in the second functional, once it is predicted to gain under 4 meV more in the first or 8 meV in the second, and that gain is counted. One that runs out of steps may have up to 50 meV left. The size correction (after Kumagai and Oba) uses a static permittivity of 11.3 to 13.2 by axis.", "Only its likeliest places were calculated, so a lower one may have been missed. Only the nearest neighbours are listed, so longer bonds may be left out. HSE06 often makes so wide a gap too narrow, by a few tenths of an eV or, in the widest, by over 2 eV, so levels may lie further from one edge or both than is given, and one just inside the true gap may be missed. The edges' error also passes into the formation energies of charged states, and of those with a shallow or localised carrier.", "The remaining notes are on the crystal's structure and ground state.", "The gap in r²SCAN is typically 20 to 30% too narrow, by our tests."], "caution": "Some of these results are doubtful; see the notes after them.", "structure": {"cell": {"a": 5.259, "b": 6.368, "c": 6.832, "alpha": 107.64, "beta": 109.26, "gamma": 95.76}, "sites": [["In", "2i", 0.0693, 0.2878, 0.0127], ["In", "2i", 0.3332, 0.8689, 0.7297], ["P", "2i", 0.334, 0.3195, 0.6042], ["O", "2i", 0.1014, 0.3064, 0.3896], ["O", "2i", 0.2085, 0.1752, 0.7112], ["O", "2i", 0.2559, 0.9865, 0.0359], ["O", "2i", 0.4216, 0.7674, 0.4375], ["O", "2i", 0.4434, 0.5639, 0.7749]], "relaxed_in": "r²SCAN", "starting_structure": "a measured one from the Crystallography Open Database"}, "values": {"host_band_gap_eV": 3.35, "stable_charges": [1, 0], "further_charges_may_be_stable": true, "transition_levels": [{"charges": "+1/0", "above_valence_band_eV": null, "below_conduction_band_eV": null}], "formation_energy_with_fermi_level_at_valence_band_top_eV": {"+1": -0.93, "0": null, "-1": 5.29}, "formation_energy_with_fermi_level_in_mid_gap_eV": 0.74, "growth_for_these_energies": {"favours_the_defect": "most", "chemical_potentials_from_elements_at_0_K_eV": {"H": -0.71}, "in_equilibrium_with": ["H₂ gas at 1000 K and 1 bar"]}, "unpaired_electrons": {"+1": 0, "0": 1}}, "ground_state": {"method": "r²SCAN", "program": "our DFT code", "energy_above_hull_meV_per_atom": 0, "magnetic_order": "none"}, "notes_on_the_results": {"notes": ["Aligned by the mean electrostatic potential, HSE06's valence-band top lies 0.39 eV below r²SCAN's, and its conduction-band bottom 0.21 eV above r²SCAN's, whose gap is 2.75 eV with the supercell's settings. Unless it is said below, a deep level stays put while those edges move, so its depth changes by that edge's shift.", "It isn't known whether the defect can turn negative.", "At a charge of +1, it has 1 O at 1.00 Å. At a charge of 0 the defect has the localised electron. It is shared by two In that were already bonded, and hold 28% and 25% of its orbital. Their bond lengthens from 2.79 to 2.80 Å. The first In's 3 bonds to O, of 2.17 to 2.57 Å, lengthen by between 0.10 and 0.21 Å.", "At a charge of −1 it or the atoms near it can rearrange, but the best such structure that was found misses being stable by 0.09 eV where it comes nearest: it has 1 In at 1.69 Å, and one O atom has moved 0.9 Å away from it.", "The following capture's numbers are only for information, and aren't settled, since the energy of one of its two charges isn't. At a charge of 0 the defect can capture a hole from the valence-band top, which frees 2.79 eV. The atoms then move, by 3.0 amu^½ Å in mass-weighted distance, and give 0.90 eV to phonons, so the emission peaks at 1.90 eV. Of that relaxation, 0.33 eV is the correction for the cell's size, mostly for the ions' polarisation beyond it. The motion and its forces are only those within the cell. By the forces that set off that motion, the phonons' mean energy is 95 meV, and so the Huang–Rhys factor is 9.4. That makes the band 0.69 eV wide at half its height in the cold, and 0.71 eV at 300 K. The two states' parabolas cross 1.0 eV up, which is the classical barrier to capture without light. Any error in HSE06's gap passes into these energies.", "At a charge of 0 the electron is loosely trapped. In our tests such ones came out up to 1.1 eV deeper than in HSE06, so that charge's energy and levels aren't settled.", "These numbers aren't settled, and are only for information. With the Fermi level at the valence-band top, the formation energy came out at 1.86 eV at a charge of 0. A localised carrier's energy is from an orbital of the distorted cell without it, and moves with its band edge from r²SCAN to HSE06. Counted from the valence-band top, the runs put the level (+1/0) at 2.79 eV.", "H₂ is taken as no richer than at 1000 K and 1 bar, and all else is at 0 K. Steam and hydrogen's other gaseous compounds are counted only as solids at 0 K, so in a crystal that hydrogen reduces easily the true formation energy is higher. With the Fermi level less than 0.93 eV above the valence-band top its energy is below zero, so it would form until it had pushed the Fermi level back."]}, "run_times": {"this_property": ["Our DFT code, r²SCAN single point (16 atoms, 48 k-points): 12 s on 4 vCPUs (AMD EPYC).", "Our DFT code, HSE06 single point with band energies (16 atoms, 48 k-points, bands at 2 k-points): 2.2 min on 16 vCPUs (AMD EPYC).", "Our DFT code, r²SCAN single point with band energies (16 atoms, 120 k-points, bands at 4 k-points): 8 s on 16 vCPUs (AMD EPYC).", "Our DFT code, r²SCAN DFPT Γ-point phonons, permittivity and Born charges with their ground state (16 atoms, 80 k-points, further k-points of its own for the field's response): 50 s on 16 vCPUs (AMD EPYC).", "pydefect, finite-size charge corrections, 19 runs: 2 to 5 s each on 4 vCPUs, summing to 47 s.", "Its runs, timed or not, include those on the perfect crystal, and any on an element, but not those behind its hull of competing phases."]}}